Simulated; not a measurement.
{"formula": "K4NpPu3S8", "space_group": "R-3m", "property": "band gap", "method": {"name": "HSE06, without phonons or spin–orbit coupling", "program": "dft", "known_error": "We have no test on such magnets, and in our tests on four magnetic dioxides of actinides HSE06 missed the measured gap by 0.3 eV on average."}, "notes": ["Whether the gap is direct is left open, since the calculated cell is nearly 4 copies of a smaller one, whose bands it folds together.", "Spin–orbit coupling, which is left out, splits a partly filled f shell, and may change this gap markedly.", "The remaining notes are on the crystal's structure and ground state.", "A partly filled 5f shell has several states in r²SCAN, and a calculation can end in one that is up to 0.1 eV per atom above the lowest, with another gap and another ranking of the magnetic orders.", "The ground state's moments on neptunium and plutonium are the spins alone, without the orbital moments that spin–orbit coupling brings. The real moments on neptunium and plutonium, and their order, may be quite different, or they may vanish.", "r²SCAN puts the filled 5f levels of neptunium and plutonium too high and the empty ones too low, so the real gap may be much wider than r²SCAN's.", "r²SCAN+rVV10 can choose the wrong magnetic order, or give one to a crystal that really has none."], "caution": "Some of these results are doubtful; see the notes after them.", "values": {"band_gap_eV": 1.69, "gap_type": null, "least_direct_gap_eV": null, "band_gap_with_spin_orbit_eV": null}, "structure": {"cell": {"a": 8.286, "c": 21.675}, "sites": [["K", "3a", 0, 0, 0], ["K", "9e", 0.5, 0, 0], ["Np", "3b", 0, 0, 0.5], ["Pu", "9d", 0.5, 0, 0.5], ["S", "6c", 0, 0, 0.235], ["S", "18h", 0.1664, 0.8336, 0.569]], "relaxed_in": "r²SCAN+rVV10", "starting_structure": "a calculated one from the Alexandria database"}, "ground_state": {"method": "r²SCAN+rVV10", "program": "dft", "energy_above_hull_meV_per_atom": 0, "band_gap_eV": 0.6, "band_gap_with_spin_orbit_eV": 0.51, "magnetic_order": "ferromagnetic", "kind_of_order_is_decided_in_this_method": false}, "notes_on_the_results": {"notes": ["HSE06's state is the lower of two that were found with the d or f orbitals filled differently, by 50 meV per atom.", "HSE06 with spin–orbit coupling isn't set up here for magnets. The change that the coupling makes in r²SCAN+rVV10 would leave a gap of 1.60 eV, but what it does to this partly filled shell there needn't hold in HSE06.", "The remaining notes are on the crystal's structure and ground state.", "The magnetic order is undecided, since the lowest states are too close to rank with confidence.", "A run with spin–orbit coupling can settle in several states, so it was started both afresh and from the saved density of a run without the coupling. The start from the density gives the values with the coupling, since it ended 66 meV per Np or Pu atom below the fresh start, which had no gap, or one under 0.05 eV. These starts can't rule out a still lower state. Each run that read the density was on the DFT code, and its time includes a repeat of the run that saved it."]}, "run_times": {"this_property": ["HSE06 single point with band energies, 2 runs (16 atoms, 16 k-points, bands at 4 k-points, spin-polarised): 2.4 to 7.4 min each on 16 vCPUs.", "PBEsol+U single point, 4 runs (16 atoms, 9 k-points, spin-polarised): 20 s to 2.6 min each on 4 vCPUs (Intel Xeon), summing to 5.9 min.", "PBEsol+U search for the lowest filling of the orbitals (16 atoms, 9 k-points, spin-polarised, light settings): 2.1 min on 4 vCPUs (Intel Xeon).", "Together these used 3.1 vCPU-hours."]}}